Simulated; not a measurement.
{"series": "Loss of Me from SnMeₙH₄₋ₙ as a radical, in the gas", "what_changes": "the number of Me ligands, n", "about": "These values are gathered from the members' own records, and the series may have further members that aren't given here. A pair of members is compared in the methods that have both. The methods disagree on it if two put it in opposite orders, each by more than any stated margin, and it's otherwise too close to tell if one is within that margin. Signs are counted likewise. A percentage is null where the mean size is within the margin. Agreement between methods doesn't show that they're right.", "quantities": [{"quantity": "the reaction's enthalpy at 298 K, in kJ/mol", "methods_and_checks": ["Single points, in Gaussian bases, on PBE0-D3(BJ) structures, with shared vibrational and spin–orbit terms. CCSD(T) is in a triple-zeta basis, with MP2's correction to quadruple zeta. A member may never have been made. The check that follows covers only the members that are marked as within it. On 36 measured main-group bond enthalpies (nearly all to H, halogens or alkyls, and none of them to Ga or In), ωB97M-V is off by a mean of 10 kJ/mol (3.1%), and passes the marks that were set beforehand."], "members": [{"member": "SnH3Me", "note": "It's within the check.", "ωB97M-V": 288.4, "PBE0-D3(BJ)": 280.9, "r²SCAN-D4": 262.9, "ωB97M(2)": 293.4, "CCSD(T)": 288.1}, {"member": "SnH2Me2", "note": "It's within the check.", "ωB97M-V": 290.5, "PBE0-D3(BJ)": 282.3, "r²SCAN-D4": 264.2, "ωB97M(2)": 295.4, "CCSD(T)": 290.6}, {"member": "SnHMe3", "note": "It's within the check.", "ωB97M-V": 292.7, "PBE0-D3(BJ)": 283.8, "r²SCAN-D4": 265.4, "ωB97M(2)": 297.4, "CCSD(T)": 292.9}, {"member": "SnMe4", "note": "It's within the check.", "ωB97M-V": 294.4, "PBE0-D3(BJ)": 284.9, "r²SCAN-D4": 266.1, "ωB97M(2)": 298.9, "CCSD(T)": 294.6}], "agreement": {"margin": 4.0, "all methods": {"on_each_member's_sign": {"agree": 4, "disagree": 0}, "on_each_pair's_order": {"agree": 0, "disagree": 0, "too_close_to_tell": 6}}, "PBE0-D3(BJ) against ωB97M-V": {"on_each_member's_sign": {"agree": 4, "disagree": 0}, "on_each_pair's_order": {"agree": 0, "disagree": 0, "too_close_to_tell": 6}, "mean_difference": -8.52, "mean_absolute_difference_as_percent_of_the_mean_size": 2.9, "mean_absolute_difference_in_changes_between_members_as_percent_of_their_mean_size": null}, "r²SCAN-D4 against ωB97M-V": {"on_each_member's_sign": {"agree": 4, "disagree": 0}, "on_each_pair's_order": {"agree": 0, "disagree": 0, "too_close_to_tell": 6}, "mean_difference": -26.8, "mean_absolute_difference_as_percent_of_the_mean_size": 9.2, "mean_absolute_difference_in_changes_between_members_as_percent_of_their_mean_size": null}, "ωB97M(2) against ωB97M-V": {"on_each_member's_sign": {"agree": 4, "disagree": 0}, "on_each_pair's_order": {"agree": 1, "disagree": 0, "too_close_to_tell": 5}, "mean_difference": 4.77, "mean_absolute_difference_as_percent_of_the_mean_size": 1.6, "mean_absolute_difference_in_changes_between_members_as_percent_of_their_mean_size": null}, "CCSD(T) against ωB97M-V": {"on_each_member's_sign": {"agree": 4, "disagree": 0}, "on_each_pair's_order": {"agree": 2, "disagree": 0, "too_close_to_tell": 4}, "mean_difference": 0.05, "mean_absolute_difference_as_percent_of_the_mean_size": 0.1, "mean_absolute_difference_in_changes_between_members_as_percent_of_their_mean_size": null}}}, {"quantity": "the length of the bond that breaks, in Å", "methods_and_checks": ["Relaxed in PBE0-D3(BJ), in the DFT code. On 33 measured gas-phase bond lengths, PBE0-D3(BJ) is off by a mean of 0.009 Å (0.5%), and passes the marks that were set beforehand."], "members": [{"member": "SnH3Me", "PBE0-D3(BJ)": 2.14}, {"member": "SnH2Me2", "PBE0-D3(BJ)": 2.144}, {"member": "SnHMe3", "PBE0-D3(BJ)": 2.146}, {"member": "SnMe4", "PBE0-D3(BJ)": 2.149}]}]}